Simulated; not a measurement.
{"formula": "La2MgCu2", "space_group": "P4/mbm", "property": "surface energy and work function", "of": {"face": "(2 0 1)", "termination": "Cu, with La at 0.23 Å beneath it as cut"}, "method": {"name": "r²SCAN on a slab", "program": "dft", "known_error": "In our r²SCAN tests, work functions were 0.2 eV too low on average and up to 0.7 (37 faces of 16 crystals), and five elements' mean surface energies within 21% of measurement; compounds' are untested."}, "notes": ["The surface stress is rough: in our test on one face of a metal, it went from 0.8 to 1.9 N/m with the mesh and the thickness.", "The cut breaks 13.5 La–Cu (3.05 Å), 9.0 La–Mg (3.53 Å), 4.5 La–La (3.87 Å) and 4.5 Mg–Cu (3.19 Å) bonds per nm², for the two new faces together.", "The slab is bare and stoichiometric. A learned potential (PET-OMat) chose its cut and starting positions, from which r²SCAN relaxed it. A reconstruction may have been missed, and no other thickness was tried."], "values": {"surface_energy_J_per_m2": 0.88, "work_function_eV": 3.03, "tensile_surface_stress_averaged_over_directions_N_per_m": 0.7, "outer_atoms_move_out_from_slab_middle_A": {"Cu": -0.3}}, "structure": {"cell": {"a": 7.984, "c": 3.87}, "sites": [["La", "4g", 0.1725, 0.6725, 0], ["Mg", "2b", 0, 0, 0.5], ["Cu", "4h", 0.3816, 0.8816, 0.5]], "relaxed_in": "r²SCAN", "starting_structure": "a measured one from the Crystallography Open Database", "slab": {"atoms": 40, "thickness_A": 11.1, "surface_cell": {"a": 7.98, "b": 11.12, "gamma": 90.0}}}, "ground_state": {"method": "r²SCAN", "program": "dft", "energy_above_hull_meV_per_atom": 0, "magnetic_order": "none"}, "run_times": {"this_property": ["The learned potential PET-OMat, first guess at the structure, which DFT may not use (10 atoms): 8 s on 4 vCPUs (Intel Xeon).", "The learned potential PET-OMat, screening and relaxations of candidate slabs, 3 runs (at most 112 atoms): from 32 s (1 face) to 2.1 min (10 faces) on 16 vCPUs, summing to 3.6 min.", "r²SCAN relaxation in a fixed cell, 5 runs (cell with vacuum): from 78 s (40 atoms, 20 k-points, 5 steps) to 1.7 min (40 atoms, 30 k-points, 5 steps) on 16 vCPUs (AMD EPYC), summing to 7.5 min.", "r²SCAN single point, 9 runs: from 22 s (10 atoms, 882 k-points) to 1.9 min (40 atoms, 56 k-points, cell with vacuum) on 16 vCPUs (AMD EPYC), summing to 8.8 min.", "Together these used 5.3 vCPU-hours.", "These runs were for 5 cuts of its faces together."]}}